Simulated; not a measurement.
{"step": "cyclo[CH2CH2CH2CH2CH2CH2]* → cyclo[CH2CH2CH2CH2CH2CH]* + H*", "face": "TiSi(210)", "about": "Part of a network of reactions for the thermal atomic layer deposition of TiSi on itself. The slab was cut from the crystal at rev-vdW-DF2's lattice (a = 6.520, b = 3.632, c = 4.994 Å), and is 8.2 Å thick, with its lowest 56% of atoms held and Si outermost. In rev-vdW-DF2 it had the lowest surface energy of 38 endings of 9 low-index faces that aren't polar, each in its smallest cell, at chemical potentials midway between those of the film's equilibria with its two neighbouring solids. In rev-vdW-DF2's tests of this slab with Cl, CO and an adatom, a finer k-mesh than the energies' moved an energy of adsorption by up to 0.005 eV (0.3%), a wider cell (where the site was the same) by 0.006 eV (0.4%), and more held layers by 0.03 eV (1.6%), where the percentages are of those energies' mean size.", "method": "Plane-wave PAW DFT in our DFT code. rev-vdW-DF2 made the structures and vibrations, from starts that learned potentials proposed, and r²SCAN+rVV10, optB88-vdW and RPBE are single points on those structures. optB88-vdW is close kin to rev-vdW-DF2, so their agreement shows little, and RPBE has no dispersion, so it binds large fragments too weakly. A star marks what is adsorbed. Each fragment is alone in its cell on a clean face, where a film that grows is crowded and rough. Energies are electronic, with no zero-point energy unless they say so. The slab is Ti32Si32, with its lowest 36 atoms held, in a cell of 0.97 nm² by 27.5 Å, with a dipole correction. Its k-mesh is 2×2 shifted for structures and 3×3 shifted for energies, which are extrapolated from a Gaussian smearing of 0.2 eV. Each energy had a search for lower electronic states. rev-vdW-DF2's also tested for a magnet, and the other methods have spin only where it found one. Wavenumbers are with the slab held still, so by the reduced mass the stretch of a bond to one of its atoms is too low, by up to about half where that atom is much the lighter. Reactants and products are each at their lowest found, and apart, from runs that aren't among those timed here. Free molecules and solids were relaxed in rev-vdW-DF2 too, in cells and meshes of their own, and each method has one cutoff for them and the slab. Atoms count as bonded within 1.22 times the sum of their covalent radii plus 0.1 Å, and hollows of different stacking aren't told apart.", "search": "The learned potential PET-MAD began 18 scans and 40 guesses with the bonds half made, and refined the lowest, which it also tried at 24 other places. Another learned potential climbed from 32 copies of the lowest tops. DFT tried 3 of the lowest paths, and a lower one may exist. Moves between sites and conformers are taken to be faster than the step. One calculator jumped between all these structures, which is the likely cause of any warning on its trajectory's energy.", "known_errors": ["Against 15 barriers of small molecules on Ru, Rh, Ir and NiAl, derived from measurements (three are those of functionals that match molecular beams, one of them RPBE), the mean absolute error was 0.41 eV (46% of the mean size) in rev-vdW-DF2, 0.50 (55%) in r²SCAN+rVV10, 0.35 (39%) in optB88-vdW and 0.16 (18%) in RPBE. On average rev-vdW-DF2 put the 7 from the gas 0.56 eV (77%) too low, the 5 splittings on the surface 0.29 eV (31%) too low and the 3 recombinations 0.28 eV (22%) too high. In rev-vdW-DF2, 29 differences between them of over 0.2 eV (0.87 on average) were 58% off, and 86% had the right sign. So rev-vdW-DF2 missed our pass mark (0.2 eV and 25%, with differences under 50% off and 85% right in sign). RPBE met it. Trends between faces are barely tested. No measured case had a halogen, a precursor or a large ligand, or was on Mo or a silicide.", "A random 162 steps were searched again on PET-MAD alone, about three times as hard and from another seed. In rev-vdW-DF2 its top was over 0.1 eV lower (about 14% of a typical barrier) in 24, and that much higher in 11. Only 10 of the lower ones were converged saddles that lead to the products, and those were at most 0.5 eV lower.", "As a test of the program alone, VASP made r²SCAN+rVV10 single points on the same structures for 1099 steps of smaller fragments without spin. Its barriers differed from our DFT code's by a mean 0.004 eV (0.6% of their mean size), and by at most 0.03."], "outcome": "The top is a saddle that was converged on DFT's forces, with a negative curvature along its mode. DFT relaxations from its two sides gave the structures before and after it. Those could stop at 0.05 eV/Å, so either may be a shelf and no true minimum.", "top_above_the_reactants_eV": {"rev-vdW-DF2": 1.13, "r²SCAN+rVV10": 1.23, "optB88-vdW": 1.21, "RPBE": 1.47, "range": "0.34 eV, 27% of their mean size (0.10 eV without RPBE)"}, "top_above_the_free_molecule_eV": {"rev-vdW-DF2": 0.54, "r²SCAN+rVV10": 0.6, "optB88-vdW": 0.52, "RPBE": 1.7, "range": "1.18 eV, 140% of their mean size (0.08 eV without RPBE)", "signs": "agree"}, "reaction_energy_eV": {"rev-vdW-DF2": 0.41, "r²SCAN+rVV10": 0.45, "optB88-vdW": 0.48, "RPBE": 0.84, "range": "0.43 eV, 79% of their mean size (0.07 eV without RPBE)", "signs": "agree"}, "rates": {"about": "By transition-state theory, at kT/h over the highest in free energy of the top and the two sides, with no tunnelling, diffusion or count of equivalent paths. Where two fragments meet, a constant is per site, and is to be multiplied by both coverages. The adsorbate's atoms vibrate harmonically on a rigid slab, with imaginary modes and those under 50 cm⁻¹ raised to that, which understates the entropy of what is loosely bound.", "°C": [200, 300, 400], "forward": {"rev-vdW-DF2_zero_point_change_to_the_top_eV": -0.21, "rev-vdW-DF2_prefactor_over_the_top_at_300_°C_per_s": "1.7e+12", "log10_rate_constant_per_s": {"rev-vdW-DF2": [2.3, 4.1, 5.4], "r²SCAN+rVV10": [1.3, 3.2, 4.6], "optB88-vdW": [1.5, 3.5, 4.8], "RPBE": [-1.2, 1.2, 2.9], "range": [3.5, 2.9, 2.5], "range_without_RPBE": [1.0, 0.9, 0.8]}}, "backward": {"rev-vdW-DF2_zero_point_change_to_the_top_eV": -0.05, "rev-vdW-DF2_prefactor_over_the_top_at_300_°C_per_s": "2.4e+13", "log10_rate_constant_per_s": {"rev-vdW-DF2": [6.2, 7.5, 8.4], "r²SCAN+rVV10": [5.5, 7.0, 8.0], "optB88-vdW": [6.2, 7.5, 8.4], "RPBE": [7.2, 8.3, 9.1], "range": [1.7, 1.3, 1.1], "range_without_RPBE": [0.7, 0.5, 0.4]}}, "from_the_gas": {"about": "Of an ideal gas that is trapped at every collision, and then either leaves or takes this step, on 15 sites a nm².", "collisions_per_site_and_s_at_10_Pa": [8800.0, 8000.0, 7400.0], "log10_chance_per_collision": {"rev-vdW-DF2": [-7.5, -6.6, -6.0], "r²SCAN+rVV10": [-8.2, -7.2, -6.5], "optB88-vdW": [-7.3, -6.5, -5.9], "RPBE": [-19.8, -16.8, -14.7], "range": [12.5, 10.3, 8.8], "range_without_RPBE": [0.9, 0.7, 0.6]}}}, "in_rev-vdW-DF2": {"apart": {"cyclo[CH2CH2CH2CH2CH2CH2]*": "no bond to the slab", "cyclo[CH2CH2CH2CH2CH2CH]*": "C to 1 Si; H to 1 Ti", "H*": "H to 1 Si and 2 Ti"}, "along_the_path": {"before": {"eV_against_the_top_on_the_structures_mesh": -1.14, "parting_C16–H17_Å": 1.13, "bonded": "no bond to the slab"}, "top": {"eV_against_the_top_on_the_structures_mesh": 0.0, "parting_C16–H17_Å": 1.81, "bonded": "C to 1 Ti; H to 1 Ti (×2)"}, "after": {"eV_against_the_top_on_the_structures_mesh": -0.13, "parting_C16–H17_Å": 2.34, "bonded": "C to 1 Ti; H to 1 Si and 2 Ti; H to 1 Ti"}}, "at_the_top": {"bonds_to_the_slab_Å": {"C16–Ti(s)": [2.23], "H17–Ti(s)": [1.81], "H18–Ti(s)": [2.1]}, "own_bonds_Å": {"C1–C4": 1.53, "C4–C7": 1.53, "C7–C10": 1.53, "C10–C13": 1.53, "C1–C16": 1.52, "C13–C16": 1.53}, "bader_charge_e": -0.55, "bader_charges_e": {"C1": 0.04, "C4": 0.04, "C7": 0.05, "C10": 0.04, "C13": 0.04, "C16": -0.25}, "work_function_eV": {"clean": 4.59, "with_it": 4.12}, "d_band_centre_of_the_bonded_atoms_when_clean_eV": 0.99, "largest_move_of_a_slab_atom_Å": 0.26, "wavenumbers_cm-1": "830i 39 51 81 109 155 189 278 305 409 419 459 546 596 763 793 822 846 857 900 943 996 1013 1046 1063 1069 1097 1125 1214 1221 1243 1245 1286 1307 1314 1327 1333 1409 1419 1423 1428 1440 1507 2606 2842 2859 2875 2890 2911 2923 2942 2957 2960 2960", "structure_Å": "C1 0.00 0.00 2.92; H2 0.15 0.57 3.85; H3 -0.90 0.42 2.45; C4 -0.22 -1.47 3.27; H5 -1.10 -1.58 3.92; H6 -0.44 -2.04 2.34; C7 1.02 -2.07 3.94; H8 1.15 -1.59 4.93; H9 0.88 -3.14 4.13; C10 2.28 -1.85 3.10; H11 3.17 -2.20 3.64; H12 2.21 -2.46 2.19; C13 2.46 -0.38 2.70; H14 2.66 0.22 3.62; H15 3.36 -0.27 2.07; C16 1.22 0.19 2.03; H17 0.66 -0.87 0.68; H18 1.36 1.30 1.82; Ti(s) 1.25 0.62 -0.16"}}, "notes": ["In RPBE the reactant lies above the free molecule at this structure, so that method's rates here mean little.", "No barrier was sought between the gas and its adsorbed state."], "run_times": ["a search for a fragment's poses with the learned potential PET-MAD (82 atoms): 585 s on 16 vCPUs (AMD EPYC).", "a search for a step's saddles with the learned potential PET-MAD (82 atoms): 579 s on 16 vCPUs (AMD EPYC).", "rev-vdW-DF2 search for a saddle and its ends in our DFT code, with the learned potential PET-MAD choosing the steps (82 atoms): 637 s on 16 vCPUs (AMD EPYC).", "rev-vdW-DF2 relaxation of a slab in our DFT code (64 atoms): 52 s on 16 vCPUs (Intel Xeon).", "rev-vdW-DF2 single point on a slab in our DFT code, with a search for lower electronic states, 3 runs (64 to 82 atoms): 33 to 450 s each on 16 vCPUs (AMD EPYC, Intel Xeon).", "r²SCAN+rVV10 single point on a slab in our DFT code, with a search for lower electronic states, 2 runs (64 to 82 atoms): 89 to 148 s each on 16 vCPUs (AMD EPYC).", "optB88-vdW single point on a slab in our DFT code, with a search for lower electronic states, 2 runs (64 to 82 atoms): 43 to 124 s each on 16 vCPUs (Intel Xeon).", "RPBE single point on a slab in our DFT code, with a search for lower electronic states, 2 runs (64 to 82 atoms): 33 to 39 s each on 16 vCPUs (AMD EPYC).", "searches for saddles and their ends with a learned potential, and not DFT (82 atoms): 18 s on one shared H100.", "rev-vdW-DF2 force constants of an adsorbate by finite differences in our DFT code, 3 runs (82 atoms): 384 to 1,593 s each on 16 vCPUs (AMD EPYC, Intel Xeon)."]}